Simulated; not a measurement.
{"formula": "Ca2Pt3Si", "space_group": "P6_3/mmc", "property": "optical response and colour of a metal", "method": {"name": "r²SCAN", "program": "dft", "known_error": "In our tests on 21 metals, its reflectance near 633 nm missed the measured one by 4 percentage points in the median, but by 19 to 28 in copper, TiN and AuAl₂, and in an earlier test by 38 in VN."}, "notes": ["The spectrum is that of independent particles, without local fields or spin–orbit coupling. The free electrons' damping isn't calculated, but taken as 0.1 eV. The transitions between bands are smeared by 0.1 eV, and their lifetimes, which would smooth peaks and dips, are left out.", "A reflectance is a flat surface's at normal incidence, and the colour is that of its mirror reflection in daylight. They and ε are means over polarisations. The film is free-standing and has that mean ε, and the sunlight is AM1.5G. The sphere is far smaller than the wavelength, and a value for a range is a mean over photon energy. The dip is the lowest clear local minimum from 390 to 750 nm, and its place is only rough.", "The lowest plasmon is taken as the first energy at which ε₁ rises through zero with an ε₂ under 2, or under 5 if that zero is sharp. The strongest peak of energy loss can lie far higher. Over 8 eV ε₁ often grazes zero, so the plasmon can be many eV wide, and another zero could have counted. Its energy hasn't been tested against measurement."], "caution": "The crystal's structure or ground state is in some doubt; see the notes after the results.", "values": {"unscreened_plasma_energy_of_free_electrons_eV": 3.66, "least_unscreened_plasma_energy_over_polarisations_eV": 2.57, "polarisation_of_plasmon_and_onset": "along c", "lowest_plasmon_eV": 12.67, "interband_onset_eV": null, "reflectance_percent": {"450 nm": 45, "550 nm": 55, "633 nm": 56, "650 nm": 58}, "permittivity_at_633_nm": {"ε1": -2.7, "ε2": 15}, "dip_in_reflectance": {"wavelength_nm": 390, "reflectance_percent": 43}, "interband_ε2": {"0.5 eV": 63, "0.75 eV": 34, "1 eV": 27, "1.25 eV": 32, "1.5 eV": 26, "2 eV": 15, "3 eV": 11, "5 eV": 6.2}, "plasmonic_quality_−ε1/ε2_at_633_nm": 0.18, "colour_CIELAB": {"L*": 78, "a*": -1, "b*": 9, "C*": 9}, "sunlight_absorbed_by_an_opaque_piece_percent": 41, "daylight_through_a_10_nm_film_percent": 30, "width_of_hyperbolic_range_eV": 0.0, "absorption_of_a_small_sphere_in_water_um2_per_um3": {"400 to 700 nm": 20, "700 to 1350 nm": 4.6}, "mean_interband_ε2_from_800_to_2500_nm": 33}, "structure": {"cell": {"a": 5.534, "c": 8.095}, "sites": [["Ca", "4f", "1/3", "2/3", 0.0637], ["Pt", "6h", 0.8327, 0.6654, 0.25], ["Si", "2a", 0, 0, 0]], "relaxed_in": "r²SCAN", "starting_structure": "a calculated one from the Alexandria database"}, "ground_state": {"method": "r²SCAN", "program": "dft", "energy_above_hull_meV_per_atom": 40, "magnetic_order": "none"}, "notes_on_the_results": {"notes": ["The free electrons' plasma energy is 3.66 eV (2.6 across c and 5.2 along c). The plasmon is given for light polarised along c, where the crystal conducts best. That polarisation's ε₁ first rises through zero at 2.98 eV, but with an ε₂ of 8.1 that is too damped to count as a plasmon. The lowest zero that is sharp, or has little loss, is the plasmon at 12.67 eV.", "Up to 8 eV, the mean ε₂ of the transitions between bands has a local peak of 6.4 at 6.4 eV. For light polarised along c, the ε₂ of the transitions between bands is already over 1 at 0.3 eV, the lowest energy that is looked at, so no onset is given. A clear window, in which it stays under 1 just above the plasmon, is looked for only where the plasmon lies under 5 eV.", "At 633 nm, by axis, ε is 0.87 + 18i across c and −9.8 + 10i along c. Depending on the polarisation, it reflects 51% across c and 68% along c, a contrast of 17 points.", "Between 0.5 and 5 eV, a small sphere of it in water absorbs with its most prominent peak at 4.28 eV, where its cross-section for each volume is 70 μm² per μm³ and ε is −1.8 + 5.9i for the polarisation that absorbs most. The sphere's plasmon needs ε₁ near −3.5 and a small ε₂.", "From 6.36 eV to 8 eV, the highest that is looked at, ε₁ is negative for one polarisation and positive for another, and that is the widest of several such stretches. But to count as hyperbolic it has to be larger in size than ε₂ in both, and no such range is 0.05 eV wide. Within that stretch it comes nearest at 6.60 eV, where ε is 0.93 + 4.9i across c and −1.5 + 6.6i along c.", "The remaining notes are on the crystal's structure and ground state.", "Another structure of this formula, one from OQMD in space group R-3m, lies 35 meV per atom below the crystal."]}, "run_times": {"this_property": ["r²SCAN single point with independent-particle optics (12 atoms, 384 k-points, 193 bands, k·p interpolation between the k-points): 3.2 min on 4 vCPUs (Intel Xeon)."]}}